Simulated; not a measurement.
{"formula": "TmNiIn", "space_group": "P-62m", "property": "orbital make-up of the electronic states", "method": {"name": "r²SCAN, with Löwdin's projections of the states", "program": "our DFT code", "known_error": "In our tests on 61 crystals, our DFT code and VASP agreed within 0.05 eV on a centre and 1 point on a share nine times in ten, but another choice of orbitals often changes a share by 10 to 60% of itself, and typically moves a centre by 0.1 eV, or by 0.3 for an early metal's d and 0.7 for a metal's p."}, "notes": ["Our DFT code projects the states on free atoms' orbitals, made orthogonal by Löwdin's method, and our own script averages over energy, so counts and shares are approximate.", "A shell's centre is the mean energy of the middle 80% of its filled states, over all its element's atoms, and its marks are the means around their 10% and 90% points. Its count includes its share of the bonds, so a formally empty shell has one too.", "Energies are from the Fermi level, and states are counted down to −12 eV, or −17 for Tm 5d, In 5s and In 5p. A shell may have gaps between its marks, so its centre is a mean and needn't be a level. Weight in a distant band can pull a mark far out, and the centre too.", "Densities of states are of both spins, and are converged to about 5%, except beside narrow peaks and in dips. Those at the Fermi level are averaged over about 0.1 eV, so beside a steep edge they take in its tail.", "The rest of the states lies in shells that aren't named, such as most elements' outer s, or in no orbital, as between the atoms. Most metals' empty p shells aren't projected on, so their neighbours' counts and shares take in part of that weight.", "The d shell of Tm is wide enough to take in part of the neighbours' states, so its weight in the filled states and at the Fermi level can be too high.", "These states are calculated without spin–orbit coupling, which would split In 5p.", "The remaining notes are on the crystal's structure and ground state.", "Tm is calculated as trivalent, with its 4f electrons held in the core, so their moment and levels are left out. Its PAW file is pslibrary's, regenerated with an added f projector that was set by agreement with VASP."], "values": {"filled_shells": {"Tm 5d": {"electrons_per_atom": 2.2, "centre_eV": -2.2, "lower_mark_eV": -5.5, "upper_mark_eV": -0.3}, "Ni 3d": {"electrons_per_atom": 8.9, "centre_eV": -1.67, "lower_mark_eV": -2.4, "upper_mark_eV": -1.0}, "In 5s": {"electrons_per_atom": 1.1, "centre_eV": -6.01, "lower_mark_eV": -8.2, "upper_mark_eV": -2.5}, "In 5p": {"electrons_per_atom": 2.4, "centre_eV": -2.62, "lower_mark_eV": -6.0, "upper_mark_eV": -0.4}}, "states_at_the_fermi_level_per_eV_per_atom": 0.8, "mean_states_per_eV_per_atom_in_ranges_from_the_fermi_level": {"−1.5 to 0 eV": 1.0, "−0.3 to 0 eV": 0.76, "0 to 0.3 eV": 0.63, "0 to 1.5 eV": 0.4}, "shares_at_the_fermi_level_percent": {"Tm 5d": 39, "In 5p": 30, "Ni 3d": 21, "In 5s": 1, "the rest": 9}, "states_at_the_fermi_level_per_eV_per_atom_of_its_element": {"Tm 5d": 0.93, "Ni 3d": 0.5, "In 5s": 0.026, "In 5p": 0.72}}, "structure": {"cell": {"a": 7.36, "c": 3.687}, "sites": [["Tm", "3f", 0.4098, 0, 0], ["Ni", "1a", 0, 0, 0], ["Ni", "2d", "1/3", "2/3", 0.5], ["In", "3g", 0.7436, 0, 0.5]], "relaxed_in": "r²SCAN", "starting_structure": "a calculated one from the Materials Project"}, "ground_state": {"method": "r²SCAN", "program": "our DFT code", "energy_above_hull_meV_per_atom": 6, "magnetic_order_without_4f_moments": "none"}, "notes_on_the_results": {"notes": ["Within 1.5 eV of the Fermi level the density of states, per eV and atom and averaged over about 0.1 eV, is highest (3.58) at the lower end of that range. Within 1.5 eV of the Fermi level it is lowest (0.24) at +1.00 eV.", "The remaining notes are on the crystal's structure and ground state.", "Another structure of this formula, one from Alexandria in space group Pmma, lies 5 meV per atom below the crystal."]}, "run_times": {"this_property": ["Our DFT code, r²SCAN single point with density of states (9 atoms, 360 k-points, 2,178-point k-mesh for the density of states): 41 s on 16 vCPUs (AMD EPYC)."]}}